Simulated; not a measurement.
{"formula": "Sr2AuAl7", "space_group": "P4mm", "property": "surface energy and work function", "of": {"face": "(1 1 2)", "terminations": ["AuAl, with Sr2Al4 at 0.64 Å beneath it as cut", "2 Al, with Sr2Al4 at 0.59 Å beneath it as cut"]}, "method": {"name": "r²SCAN on a slab", "program": "dft", "known_error": "In our r²SCAN tests, work functions were 0.2 eV too low on average and up to 0.7 (37 faces of 16 crystals), and five elements' mean surface energies within 21% of measurement; compounds' are untested."}, "notes": ["The surface stress is rough: in our test on one face of a metal, it went from 0.8 to 1.9 N/m with the mesh and the thickness.", "The cut breaks 17.5 Sr–Al (3.30 to 3.66 Å), 12.5 Al–Al (2.69 to 3.07 Å), 2.5 Au–Al (2.62 Å) and 2.5 Sr–Au (3.36 Å) bonds per nm², for the two new faces together.", "The slab's two sides differ, so its energy and stress are their means, and any pair of numbers is in the order of the terminations.", "The slab is bare and stoichiometric. A learned potential (PET-OMat) chose its cut and starting positions, from which r²SCAN relaxed it, with its middle held. A reconstruction may have been missed, and no other thickness was tried.", "The values leave out spin–orbit coupling."], "caution": "The crystal's structure or ground state is in some doubt; see the notes after the results.", "values": {"mean_surface_energy_J_per_m2": 0.94, "work_function_eV": [3.76, 3.9], "mean_tensile_surface_stress_averaged_over_directions_N_per_m": 1.0, "outer_atoms_move_out_from_slab_middle_A": [{"Au": -0.35, "Al": -0.02}, {"Al": -0.05}]}, "structure": {"cell": {"a": 4.343, "c": 11.492}, "sites": [["Sr", "1a", 0, 0, 0], ["Sr", "1b", 0.5, 0.5, 0.4958], ["Au", "1a", 0, 0, 0.378], ["Al", "1a", 0, 0, 0.6019], ["Al", "1b", 0.5, 0.5, 0.1115], ["Al", "1b", 0.5, 0.5, 0.8815], ["Al", "2c", 0.5, 0, 0.2505], ["Al", "2c", 0.5, 0, 0.7439]], "relaxed_in": "r²SCAN", "starting_structure": "a guess, made by putting other elements into another crystal's structure, and relaxing or resizing it with learned potentials", "slab": {"atoms": 40, "thickness_A": 10.8, "surface_cell": {"a": 6.14, "b": 13.03, "gamma": 90.0}}}, "ground_state": {"method": "r²SCAN", "program": "dft", "energy_above_hull_meV_per_atom": 0, "magnetic_order": "none"}, "notes_on_the_results": {"notes": ["The remaining notes are on the crystal's structure and ground state.", "Learned potentials relaxed some other structures of this formula and put them higher, and DFT didn't calculate them, so one may still be lower."]}, "run_times": {"this_property": ["The learned potential PET-OMat, first guess at the structure, which DFT may not use (10 atoms): 9 s on 4 vCPUs (AMD EPYC).", "The learned potential PET-OMat, screening and relaxations of candidate slabs, 3 runs (at most 112 atoms): from 19 s (1 face) to 5.5 min (13 faces) on 16 vCPUs, summing to 6.4 min.", "r²SCAN relaxation in a fixed cell, 4 runs (cell with vacuum): from 10 s (10 atoms, 81 k-points, 4 steps) to 55 s (40 atoms, 18 k-points, 6 steps) on 16 vCPUs (AMD EPYC), summing to 2.6 min.", "r²SCAN single point, 7 runs: from 9 s (10 atoms, 1,014 k-points) to 54 s (40 atoms, 45 k-points, cell with vacuum) on 16 vCPUs (AMD EPYC), summing to 3.1 min.", "r²SCAN single point (10 atoms, 169 k-points, cell with vacuum): 15 s on 4 vCPUs (AMD EPYC).", "Together these used 3.2 vCPU-hours.", "These runs were for 4 cuts of its faces together."]}}